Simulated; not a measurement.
{"material": "amorphous Hf₇₄Ti₁₂Ta₈Mg₆ oxide", "family": "amorphous high-κ oxides", "design": {"base": "Hf", "second": "Mg", "second_percent": 6, "third": "Ta", "third_percent": 8, "fourth": "Ti", "fourth_percent": 12, "nitrogen": 0}, "nominal_atomic_percent": {"Hf": 24.83, "Mg": 2.01, "O": 66.44, "Ta": 2.68, "Ti": 4.03}, "method": "One cell of this glass, which learned potentials quenched from the melt and DFT then relaxed. One cell's values scatter about the glass's. Springs kept the hot anions from pairing. So fast a quench leaves more disorder than a real glass has, and the composition may really crystallise or unmix. VASP then calculated the cells in r²SCAN+rVV10 at one k-point, without spin. A cell counts as relaxed if no force is over 0.15 eV/Å. A learned potential proposes how the ions follow a strain or a field, and directions in which it slides are pinned. That can leave one cell's modulus a fifth too high. The moduli are Voigt's averages, an upper bound. Neighbours are counted within 1.32 times the cation's usual distance to its three nearest anions, and their means are over the cations. The mean bond length averages each kind of bond's median. The formation energy is from the elements' crystals and molecules, whose runs had their own cutoff and k-meshes, with no correction. The electrons' responses are plain r²SCAN's. The spectrum is of independent electrons on a finer mesh, with the empty bands raised by HSE06's shift. Tauc's line is fitted where α is 30,000 to 200,000 per cm, and no gap is given where it ends well below the cells' lowest transitions. The index is at 633 nm, from ε∞ in a finite field, with that spectrum's dispersion.", "check_against_measurements": {"summary": "Against measurements on dense films and bulk glasses of oxides and oxynitrides, this method's mean error, and its root-mean-square error in a change, were: density 1% low and 5% (45 cases); Young's modulus 18% low and 21% (29 cases); index 1% high and 3% (34 cases); dielectric constant κ 3% low and 37% (76 cases); Tauc gap 13% low and 23% (31 cases, and 1 with no value). Over amorphous materials of all sorts, they were 1% high and 2% for 50 bond lengths, and 1% high and 13% for 53 coordination numbers. No formation energy or thermal conductivity was compared.", "properties": {"density": {"bar": "met", "least_change_taken_as_resolved": "12%"}, "Young's modulus": {"bar": "missed, with an error in a change of 21% (23% among films), against a bar of 11% and 64% for predicting no change", "least_change_taken_as_resolved": "26%"}, "refractive index": {"bar": "missed, with an error in a change of 4.1% among films, against a bar of 3.5% and 19% for predicting no change", "least_change_taken_as_resolved": "7%"}, "dielectric constant κ": {"bar": "missed, with an error in a change of 37% (45% among films), against a bar of 15% and 90% for predicting no change", "least_change_taken_as_resolved": "57%"}, "Tauc gap": {"bar": "missed, with an error in a change of 23%, against a bar of 9% and 39% for predicting no change", "least_change_taken_as_resolved": "26%"}, "mean bond length": {"bar": "missed, with an error in a change of 2.7% among films, against a bar of 2% and 22% for predicting no change", "least_change_taken_as_resolved": "4%"}, "mean coordination number": {"bar": "missed, with an error in a change of 13% (15% among films), against a bar of 10% and 69% for predicting no change", "least_change_taken_as_resolved": "17%"}}}, "atoms_in_the_cell": {"Hf": 24, "Mg": 2, "O": 68, "Ta": 4, "Ti": 4}, "density_g_per_cm3": 8.587, "youngs_modulus_gpa": 165.789, "mean_coordination": 6.324, "mean_bond_length_angstrom": 2.07, "formation_energy_ev_per_atom": -3.577, "static_dielectric_constant": 19.56, "refractive_index": 2.138, "tauc_gap_ev": 4.694, "bulk_modulus_gpa": 149.32, "shear_modulus_gpa": 63.04, "electronic_dielectric_constant": 4.42, "hse06_gap_between_levels_at_gamma_ev": 4.66, "failures": [], "structure_from_the_learned_potential": {"cubic_cell_side_angstrom": 10.721, "positions_angstrom": {"Hf": [[7.527, 6.606, 9.08], [4.887, 4.597, 8.338], [5.753, 4.905, 1.06], [0.341, 4.621, 4.425], [2.43, 1.426, 3.57], [7.406, 1.886, 7.863], [4.819, 10.713, 6.283], [3.726, 4.966, 4.41], [8.092, 4.404, 6.027], [7.626, 1.206, 0.756], [4.808, 1.715, 9.729], [3.317, 8.641, 3.471], [0.57, 7.856, 8.998], [9.11, 8.932, 0.468], [3.726, 7.065, 10.23], [1.908, 6.121, 1.983], [2.699, 2.864, 6.663], [2.488, 6.861, 6.684], [1.201, 0.022, 0.935], [7.199, 10.18, 3.715], [10.11, 1.648, 5.352], [5.648, 2.473, 3.493], [1.64, 10.02, 6.05], [10.634, 8.388, 3.497]], "Mg": [[6.206, 8.365, 1.253], [0.304, 2.956, 0.526]], "O": [[4.076, 4.378, 6.447], [3.466, 6.224, 8.373], [6.529, 3.687, 7.445], [0.601, 1.292, 10.095], [10.33, 4.435, 9.876], [3.677, 5.682, 0.891], [7.686, 9.786, 1.703], [8.241, 0.041, 7.532], [3.244, 0.543, 10.655], [8.487, 8.23, 3.781], [6.892, 2.091, 9.799], [7.781, 5.216, 10.627], [2.962, 0.778, 6.842], [10.146, 3.885, 6.211], [9.168, 2.485, 1.154], [9.906, 2.924, 3.741], [1.919, 8.628, 7.682], [4.324, 8.68, 0.539], [7.207, 3.661, 4.197], [10.381, 9.87, 1.994], [10.428, 8.769, 5.589], [1.316, 2.542, 5.072], [8.834, 10.692, 4.914], [8.691, 5.286, 7.809], [3.381, 10.342, 4.767], [8.637, 5.006, 2.263], [4.275, 6.77, 5.587], [4.295, 1.414, 2.403], [0.407, 4.817, 1.397], [6.637, 3.11, 1.605], [8.31, 2.341, 6.094], [9.131, 5.554, 4.672], [6.777, 9.225, 5.551], [5.562, 0.868, 7.955], [5.589, 6.149, 9.973], [5.272, 9.363, 2.897], [4.962, 4.375, 2.948], [8.789, 0.054, 10.247], [6.066, 6.214, 7.61], [9.935, 9.183, 8.09], [7.796, 7.852, 7.282], [0.684, 6.248, 7.751], [1.675, 8.156, 2.316], [9.57, 7.057, 9.873], [4.952, 3.678, 10.283], [7.444, 1.314, 2.882], [4.716, 8.845, 7.0], [1.882, 5.264, 5.624], [9.329, 2.129, 8.596], [2.644, 10.321, 2.343], [6.777, 6.352, 4.952], [0.302, 9.504, 10.237], [2.123, 4.44, 3.237], [3.813, 2.671, 4.633], [6.578, 6.591, 2.12], [9.646, 7.29, 1.644], [1.308, 1.793, 1.92], [0.838, 0.19, 4.396], [1.289, 3.494, 7.893], [2.086, 8.226, 5.074], [3.508, 6.661, 3.242], [0.478, 6.457, 3.583], [5.765, 0.362, 0.4], [3.812, 2.794, 8.362], [0.221, 0.603, 6.999], [5.92, 0.83, 4.825], [7.383, 8.188, 10.347], [1.715, 7.079, 10.518]], "Ta": [[8.77, 9.308, 6.45], [5.948, 7.524, 6.268], [10.124, 0.47, 8.844], [9.554, 5.592, 0.571]], "Ti": [[4.287, 10.545, 1.287], [10.573, 4.57, 8.034], [8.393, 3.236, 2.715], [7.909, 6.492, 3.472]]}}, "structure_relaxed_by_dft": {"cubic_cell_side_angstrom": 10.7, "positions_angstrom": {"Hf": [[7.5, 6.594, 9.054], [4.871, 4.588, 8.316], [5.743, 4.886, 1.054], [0.353, 4.612, 4.384], [2.436, 1.434, 3.563], [7.394, 1.896, 7.845], [4.829, 10.67, 6.265], [3.718, 4.962, 4.382], [8.08, 4.398, 6.001], [7.616, 1.194, 0.755], [4.802, 1.709, 9.703], [3.331, 8.616, 3.47], [0.561, 7.833, 8.986], [9.093, 8.899, 0.468], [3.724, 7.049, 10.202], [1.894, 6.13, 1.953], [2.707, 2.85, 6.646], [2.476, 6.842, 6.66], [1.186, 10.698, 0.966], [7.197, 10.162, 3.704], [10.101, 1.643, 5.344], [5.638, 2.464, 3.483], [1.648, 10.002, 6.059], [10.648, 8.4, 3.53]], "Mg": [[6.195, 8.366, 1.253], [0.313, 2.944, 0.529]], "O": [[4.054, 4.402, 6.438], [3.449, 6.218, 8.35], [6.514, 3.691, 7.426], [0.599, 1.275, 10.097], [10.308, 4.424, 9.858], [3.674, 5.666, 0.879], [7.671, 9.766, 1.698], [8.223, 0.05, 7.532], [3.225, 0.53, 10.627], [8.491, 8.232, 3.805], [6.877, 2.069, 9.781], [7.749, 5.181, 10.585], [2.971, 0.776, 6.829], [10.129, 3.883, 6.177], [9.156, 2.485, 1.14], [9.891, 2.903, 3.732], [1.904, 8.604, 7.663], [4.302, 8.66, 0.565], [7.194, 3.658, 4.192], [10.34, 9.853, 2.011], [10.42, 8.76, 5.622], [1.32, 2.532, 5.062], [8.821, 10.674, 4.919], [8.676, 5.281, 7.786], [3.392, 10.31, 4.773], [8.607, 4.979, 2.253], [4.255, 6.786, 5.536], [4.269, 1.43, 2.396], [0.391, 4.8, 1.416], [6.623, 3.083, 1.603], [8.299, 2.339, 6.079], [9.12, 5.545, 4.643], [6.747, 9.22, 5.546], [5.547, 0.887, 7.92], [5.572, 6.141, 9.946], [5.28, 9.342, 2.913], [4.965, 4.372, 2.929], [8.772, 0.046, 10.228], [6.042, 6.198, 7.587], [9.907, 9.174, 8.108], [7.762, 7.842, 7.273], [0.679, 6.23, 7.728], [1.672, 8.17, 2.29], [9.543, 7.039, 9.856], [4.947, 3.666, 10.263], [7.452, 1.316, 2.882], [4.687, 8.817, 7.008], [1.877, 5.26, 5.585], [9.322, 2.149, 8.577], [2.65, 10.307, 2.364], [6.764, 6.348, 4.926], [0.313, 9.454, 10.25], [2.125, 4.416, 3.211], [3.819, 2.688, 4.638], [6.581, 6.591, 2.098], [9.596, 7.262, 1.657], [1.303, 1.783, 1.928], [0.843, 0.173, 4.391], [1.283, 3.479, 7.862], [2.05, 8.213, 5.038], [3.484, 6.642, 3.207], [0.49, 6.462, 3.57], [5.747, 0.372, 0.429], [3.796, 2.796, 8.351], [0.227, 0.604, 6.991], [5.919, 0.831, 4.806], [7.357, 8.176, 10.322], [1.709, 7.047, 10.507]], "Ta": [[8.752, 9.298, 6.446], [5.933, 7.511, 6.249], [10.101, 0.479, 8.835], [9.515, 5.564, 0.565]], "Ti": [[4.26, 10.528, 1.275], [10.549, 4.549, 8.009], [8.38, 3.209, 2.714], [7.909, 6.49, 3.45]]}}, "run_times": ["melt and quench on the learned potential PET-MAD-S 1.6 (with VASP's single points, to correct its pressure), 6 runs (98 to 102 atoms): 3,317 to 5,145 s each on 4 vCPUs (Intel Xeon).", "r²SCAN+rVV10 relaxation in VASP, 6 runs (98 to 102 atoms): 522 to 1,777 s each on 16 vCPUs (AMD EPYC, Intel Xeon).", "r²SCAN response to a field in VASP, 4 runs (98 to 102 atoms): 1,626 to 2,177 s each on 16 vCPUs (AMD EPYC).", "r²SCAN+rVV10 force constants in VASP, 4 runs (98 to 102 atoms): 853 to 1,367 s each on 16 vCPUs (AMD EPYC, Intel Xeon).", "r²SCAN+rVV10 elastic constants in VASP, 6 runs (98 to 102 atoms): 1,011 to 2,155 s each on 16 vCPUs (AMD EPYC, Intel Xeon).", "HSE06 levels in VASP, 4 runs (98 to 102 atoms): 178 to 497 s each on 16 vCPUs (AMD EPYC, Intel Xeon).", "r²SCAN optical spectrum in VASP, 4 runs (98 to 102 atoms): 886 to 1,095 s each on 16 vCPUs (AMD EPYC)."]}